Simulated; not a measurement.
{"formula": "La3RhIn3Sn2", "space_group": "P-62m", "property": "phonon-limited electrical resistivity", "method": {"name": "Harmonic phonons and their coupling to the electrons by linear response in PBEsol, with spin–orbit coupling, and then the Boltzmann equation, whose result our own script scales to the converged plasma energy", "program": "dft", "known_error": "In our tests on 16 heavy metals it gave 0.6 to 1.3 times the measured resistivities, and typically 0.85 times."}, "notes": ["The mesh of phonons stands for a supercell 14 Å wide. The electrons' smearing of 0.4 eV, with which the phonons were calculated, can hide a weak charge-density wave. For the sums over the Fermi surface, the phonons and their coupling were interpolated onto a much denser mesh.", "The resistivity that is given without an axis is the inverse of the conductivity's mean over directions, the mean free path is a mean too, and the plasma energy a root mean square.", "In our tests on 19 superconductors, which were without spin–orbit coupling, λ in PBEsol missed the value inferred from experiment by a factor of 1.4 on average.", "It's in PBEsol since we don't run r²SCAN's linear response with spin–orbit coupling."], "caution": "Some of these results are doubtful; see the notes after them.", "values": {"resistivity_300K_microohm_cm": 46, "resistivity_by_axis_300K_microohm_cm": {"a": 53, "c": 37}, "resistivity_rise_300K_percent_per_K": 0.35, "resistivity_77K_microohm_cm": 8.6, "resistivity_of_8nm_wire_along_best_of_three_axes_300K_microohm_cm": 58, "current_weighted_mean_free_path_300K_nm": 8.9, "drude_lifetime_300K_fs": 19, "electronic_thermal_conductivity_by_wiedemann_franz_300K_W_per_m_K": 16, "plasma_energy_eV": 2.4, "plasma_energy_by_axis_eV": {"a": 2.1, "c": 2.8}, "root_mean_square_fermi_speed_1e6_m_per_s": 0.43, "states_of_both_spins_at_fermi_level_per_eV_per_atom": 0.3, "electron_phonon_coupling_lambda": 0.2, "transport_electron_phonon_coupling": 0.22, "phonon_energy_below_which_half_of_the_transport_coupling_lies_meV": 14, "phonon_energy_below_which_half_of_the_resistivity_at_77K_lies_meV": 12}, "structure": {"cell": {"a": 7.767, "c": 4.626}, "sites": [["La", "3f", 0.3899, 0, 0], ["Rh", "1a", 0, 0, 0], ["In", "3g", 0.7718, 0, 0.5], ["Sn", "2d", "1/3", "2/3", 0.5]], "relaxed_in": "r²SCAN", "starting_structure": "a calculated one from the Alexandria database"}, "ground_state": {"method": "r²SCAN", "program": "dft", "energy_above_hull_meV_per_atom": 0, "magnetic_order": "none"}, "notes_on_the_results": {"notes": ["The values aren't for the structure given, but for the one to which it relaxes again in PBEsol without spin–orbit coupling, where its volume is 4.0% smaller.", "The density of states is averaged over much less than 0.1 eV, and a mean over that range differs from it.", "In μΩ cm, the resistivity is 1207 times the transport coupling, λ_tr, over the square of the plasma energy in eV, times 0.98 for how fully 300 K excites the phonons, and times 1.01 for the rest: the current favours the states that scatter least, and the bands change within kT of the Fermi level. The rise with temperature and the value at 77 K are by Ziman's formula, which at 77 K lay 10 to 80% above the full Boltzmann equation in our tests.", "The wire is a square one along c, the best of three directions at right angles, whose walls scatter every electron diffusely. Wires in other directions may differ: in our two tests on cubic metals, they gave up to 7% more in NiAl, and about twice as much in ReO₃.", "The mean free path isn't scaled to the converged plasma energy, and its convergence with the mesh for the Fermi surface wasn't checked. With an eighth of the points on the mesh for the Fermi surface, the resistivity comes out within 1%, and the wire's differs by 1%. The full mesh's density of states is within 3% of the converged one. The phonons' own mesh wasn't refined. At q = (0, 0, 0.5) and q = (0.5, 0, 0.5) in the reciprocal axes of the cell that is given, where a distortion would double the primitive cell, the phonons are merely interpolated, so an instability there could be missed."]}, "run_times": {"this_property": ["PBEsol single point, 2 runs (9 atoms): 10 s (45 k-points) and 23 s (539 k-points) on 4 vCPUs (Intel Xeon).", "PBEsol relaxation (9 atoms, 200 k-points, 5 steps): 47 s on 4 vCPUs (Intel Xeon).", "PBEsol+SOC DFPT electron–phonon coupling with its ground state, Boltzmann resistivity and Eliashberg equations (9 atoms, 96 k-points, 12-point q-mesh, 2,592-point fine k- and q-mesh): 37 min on 60 vCPUs (Intel Xeon).", "Together these used 37 vCPU-hours."]}}